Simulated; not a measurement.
{"formula": "Sc4AgGa12", "space_group": "Im-3m", "property": "relaxed structure and formation energy", "method": {"name": "r²SCAN", "program": "dft", "known_error": "On alloys and other crystals with few anions or none in our tests, it missed measured formation enthalpies by 0.05 eV per atom and volumes by 1.5% on average. Its competing phases and elements may have used any of our builds. Put on one zero, their energies agreed within 0.13 meV per atom in nine of ten, but about one magnetic run in fifty ended in another state."}, "notes": ["A learned potential took the relaxation's first steps, and DFT finished it. No distortion of lower symmetry was looked for, except any that an order of spins or orbitals brings, so the crystal may be unstable against one.", "The hull is built from a list of measured and predicted phases of these elements, in the same method. Most of those were relaxed by a learned potential and then loosely by DFT, which in a few left the potential's cell as it was.", "In our tests the cohesive energies of 22 transition metals missed by 0.4 eV per atom on average, and a compound carries its elements' errors in proportion.", "The states at the Fermi level are averaged over about 0.1 eV.", "A label such as Ga1 counts that element's sites, in the structure's order.", "The formation energy is relative to hcp Sc (ferromagnetic in r²SCAN, unlike the real metal; the moments lower that metal by about 40 meV per Sc atom), fcc Ag and α-Ga.", "Our list of phases has no other structure of this formula, so none was compared."], "values": {"formation_energy_eV_per_atom": -0.432, "energy_above_hull_meV_per_atom": 51, "cohesive_energy_eV_per_atom": 3.55, "band_gap_eV": 0.0, "states_at_fermi_level_per_eV_per_atom": 0.43, "unenhanced_sommerfeld_coefficient_mJ_per_K2_per_mol_of_atoms": 1.01, "density_g_per_cm3": 6.32, "volume_Å3_per_atom": 17.37, "magnetic_order": "none", "dimensions_of_bonding": 3, "is_polar": false, "nearest_neighbours_Å": {"Ag–Ga": 2.55, "Ga–Ga": 2.67, "Sc–Ga": 2.97}, "neighbours": {"Sc": "12 Ga (6 at 2.97 and 6 at 3.00 Å) [distorted cuboctahedron]", "Ag": "6 Ga at 2.55 Å [octahedron]", "Ga1": "8 Ga (4 at 2.67 and 4 at 2.97 Å) and 4 Sc at 2.97 Å [cuboctahedron]", "Ga2": "1 Ag at 2.55 Å, 4 Ga at 2.67 Å and 4 Sc at 3.00 Å"}, "shortest_distances_of_other_pairs_Å": {"Sc–Ag": 3.63}, "lowest_mixture_of_other_formulas": [{"formula": "ScGa3", "space_group": "Pm-3m", "share_of_atoms": 0.941, "formation_energy_eV_per_atom": -0.513, "structure_is_from": "the Materials Project"}, {"formula": "Ag", "share_of_atoms": 0.059}], "energy_above_that_mixture_meV_per_atom": 51}, "structure": {"cell": {"a": 8.39}, "sites": [["Sc", "8c", 0.25, 0.25, 0.25], ["Ag", "2a", 0, 0, 0], ["Ga", "12d", 0.25, 0, 0.5], ["Ga", "12e", 0.3035, 0, 0]], "relaxed_in": "r²SCAN", "before_relaxation": {"source": "a guess, made by putting other elements into a known structure and scaling its cell", "space_group": "Im-3m", "cell": {"a": 8.454}, "sites": [["Sc", "8c", 0.25, 0.25, 0.25], ["Ag", "2a", 0, 0, 0], ["Ga", "12d", 0.25, 0, 0.5], ["Ga", "12e", 0.3042, 0, 0]]}}, "notes_on_the_results": {"notes": ["No moments survive from a start with parallel spins."]}, "run_times": {"relaxation_and_ground_state": ["The learned potential PET-MAD, first guess at the structure, which DFT may not use (17 atoms): 14 s on 4 vCPUs (AMD EPYC).", "r²SCAN single point, 4 runs (17 atoms): from 11 s (5×5×5 k-mesh, light settings) to 25 s (7×7×7 k-mesh) on 4 vCPUs (Intel Xeon), summing to 78 s.", "r²SCAN relaxation (17 atoms, 5×5×5 k-mesh, 5 steps): 4 s on 16 vCPUs (AMD EPYC).", "r²SCAN single point with band energies (17 atoms, 6×6×6 k-mesh, bands at 47 k-points): 14 s on 16 vCPUs (Intel Xeon).", "Together these used 11 vCPU-minutes."]}}